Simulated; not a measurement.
{"formula": "Sc3B4", "space_group": "Immm", "property": "plasma frequency and Fermi velocity", "method": {"name": "r²SCAN", "program": "The DFT code and BoltzTraP2 26.3.1", "known_error": "In our tests on 28 metals, its plasma frequencies missed the measured ones by 13% in the median and were mostly too high, most of all in the magnets Fe and FeSn, at 1.7 and 2.6 times the measured."}, "notes": ["BoltzTraP2 interpolated the bands from 433 irreducible k-points. The sums over the Fermi surface are at 300 K, without spin–orbit coupling. The plasma frequency is Drude's, unscreened. All electrons are taken to have one mean free path λ, which isn't calculated. Correlations that make electrons heavier are left out.", "These are the figures of the magnetic order that is given, and can change much with that order.", "The remaining notes are on the crystal's structure and ground state.", "r²SCAN can give a metal moments that are too large, or that the real one lacks, and can choose the wrong order."], "values": {"plasma_frequency_eV": 3.7, "rms_fermi_velocity_1e5_m_per_s": 3.92, "resistivity_times_mean_free_path_1e-16_ohm_m2": 14.9, "lowest_plasma_frequency_eV": 2.9, "highest_plasma_frequency_eV": 4.51, "resistivity_times_mean_free_path_along_best_axis_1e-16_ohm_m2": 9.95, "resistivity_times_mean_free_path_along_worst_axis_1e-16_ohm_m2": 23.8, "spin_polarisation_of_current_percent": 21}, "structure": {"cell": {"a": 3.168, "b": 3.538, "c": 14.931}, "sites": [["Sc", "2a", 0, 0, 0], ["Sc", "4j", 0.5, 0, 0.1793], ["B", "4i", 0, 0, 0.4391], ["B", "4j", 0.5, 0, 0.3792]], "relaxed_in": "r²SCAN", "starting_structure": "a calculated one from the Alexandria database"}, "ground_state": {"method": "r²SCAN", "program": "dft", "energy_above_hull_meV_per_atom": 67, "magnetic_order": "ferromagnetic"}, "notes_on_the_results": {"notes": ["The plasma frequency is 4.51 eV along a, 3.52 along b and 2.90 along c, with a root mean square of 3.70.", "The resistivity times λ is 9.95 × 10⁻¹⁶ Ω m² along a, 17.2 along b and 23.8 along c, with a harmonic mean of 14.9.", "The mean plasma frequency is 2.88 eV for the majority spin and 2.32 eV for the minority spin, which add in squares. In these sums the two spins have 0.28 and 0.12 states per eV and atom, with root-mean-square velocities of 3.66 and 4.48 × 10⁵ m/s. With one relaxation time, the current's spin polarisation is 21%, in favour of the majority spin."]}, "run_times": {"this_property": ["r²SCAN single point with band energies, 3 runs (7 atoms, 1,024 k-points, spin-polarised): from 12 s (bands at 192 k-points) to 17 s (bands at 433 k-points) on 16 vCPUs (AMD EPYC), summing to 41 s.", "BoltzTraP2, band interpolation and Boltzmann transport, 2 runs (7 atoms, 7 bands): 8 s (192 irreducible k-points) and 8 s (433 irreducible k-points) on 4 vCPUs (AMD EPYC).", "Together these used 12 vCPU-minutes."]}}